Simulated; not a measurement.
{"formula": "In2AsP", "space_group": "P-4m2", "property": "point defect", "of": {"defect": "As on In's site"}, "method": {"name": "r²SCAN+rVV10 supercell at one k-point, searched from several starting structures in PBEsol, corrected for its size, and set against HSE06's band edges", "program": "VASP 6.6.1, with our DFT code for the band edges and the permittivity, and pydefect 0.10.1 for the correction", "known_error": "This sort of defect wasn't checked systematically, but donors' levels deeper than 0.1 eV were 0.4 eV from measured ones on average, and anion vacancies' 0.6 eV; formation energies were 0.5 eV off for Schottky and Frenkel pairs, nearly all in halides, and a like calculation of neutral oxygen vacancies was 0.8 eV off."}, "notes": ["Charges from +2 to 0 were calculated, in a supercell of 48 atoms whose images lie 11.2 Å apart. There, at one mean-value k-point, away from Γ, VASP relaxed eight defect structures with PBEsol, and then, with r²SCAN+rVV10, the best at each charge that the defect held. A relaxation stops, often at its first step in the second functional, once it is predicted to gain under 4 meV more in the first or 8 meV in the second, and that gain is counted. One that runs out of steps may have up to 50 meV left. The size correction (after Kumagai and Oba) uses a static permittivity of 13.9 to 14.0 by axis.", "Only the nearest neighbours are listed, so longer bonds may be left out."], "caution": "Some of these results are doubtful; see the notes after them.", "structure": {"cell": {"a": 4.231, "c": 5.98}, "sites": [["In", "2g", 0, 0.5, 0.2578], ["As", "1a", 0, 0, 0], ["P", "1c", 0.5, 0.5, 0.5]], "relaxed_in": "r²SCAN+rVV10", "starting_structure": "a calculated one from the Materials Project"}, "values": {"host_band_gap_eV": 0.88, "stable_charges": [2, 1, 0], "further_charges_may_be_stable": true, "transition_levels": [{"charges": "+2/+1", "above_valence_band_eV": 0.32, "below_conduction_band_eV": 0.56}, {"charges": "+1/0", "above_valence_band_eV": 0.67, "below_conduction_band_eV": 0.21}], "formation_energy_with_fermi_level_at_valence_band_top_eV": {"+2": 0.54, "+1": 0.86, "0": 1.53}, "formation_energy_with_fermi_level_in_mid_gap_eV": 1.3, "growth_for_these_energies": {"favours_the_defect": "most", "chemical_potentials_from_elements_at_0_K_eV": {"As": -0.01, "In": -0.7}, "in_equilibrium_with": ["elemental P", "solid InAs from the Materials Project"]}, "opposite_growth": {"chemical_potentials_from_elements_at_0_K_eV": {"As": -0.72, "In": 0.0}, "in_equilibrium_with": ["elemental In", "solid InP from the Materials Project"], "adds_to_formation_energy_eV": 1.41}, "unpaired_electrons": {"+2": 0, "+1": 1, "0": 0}, "capture_of_a_carrier": {"charge_before": 2, "captures": "electron", "zero_phonon_line_eV": 0.56, "relaxation_energy_eV": 0.21, "mean_phonon_energy_meV": 28, "huang_rhys_factor": 7.5, "classical_barrier_to_nonradiative_capture_eV": 0.15, "emission_peak_if_radiative_eV": 0.35, "emission_width_at_300_K_eV": 0.26}}, "ground_state": {"method": "r²SCAN+rVV10", "program": "our DFT code", "energy_above_hull_meV_per_atom": 5, "magnetic_order": "none"}, "notes_on_the_results": {"notes": ["Aligned by the mean electrostatic potential, HSE06's valence-band top lies 0.18 eV below r²SCAN+rVV10's, and its conduction-band bottom 0.14 eV above r²SCAN+rVV10's, whose gap is 0.56 eV with the supercell's settings. Unless it is said below, a deep level stays put while those edges move, so its depth changes by that edge's shift.", "At a charge of +2, it has 2 P at 2.38 Å and 2 As at 2.48 Å, where In had 2 P at 2.56 Å and 2 As at 2.62 Å. At a charge of +1, with one unpaired electron and 76% of the atoms' spin on three As and two P, it has 2 P at 2.45 Å and 2 As at 2.55 Å, where In had 2 P at 2.56 Å and 2 As at 2.62 Å. At a charge of 0, it has 2 P at 2.56 Å and 2 As at 2.60 Å, where In had 2 P at 2.56 Å and 2 As at 2.62 Å.", "These energies put the crystal 5 meV per atom above its competing phases of other formulas, which is within the functional's error, so it is taken as level with them, which narrows the chemical potentials' range or fixes them.", "At a charge of +2 the defect can capture an electron from the conduction-band bottom, which frees 0.56 eV. The atoms then move, by 2.0 amu^½ Å in mass-weighted distance, and give 0.21 eV to phonons, so the emission peaks at 0.35 eV. Of that relaxation, 0.03 eV is the correction for the cell's size, mostly for the ions' polarisation beyond it. The motion and its forces are only those within the cell. By the forces that set off that motion, the phonons' mean energy is 28 meV, and so the Huang–Rhys factor is 7.5. That makes the band 0.18 eV wide at half its height in the cold, and 0.26 eV at 300 K. The two states' parabolas cross 0.15 eV up, which is the classical barrier to capture without light. Any error in HSE06's gap passes into these energies. Stiff modes rule the phonons' mean energy, so the Huang–Rhys factor is a lower bound. In our tests in GaN, this method's emission peaks were 0.15 to 0.9 eV too low.", "No run was made at a negative charge, since the search stops where PBEsol shows no level of the defect's own for more electrons, so such a state isn't ruled out.", "These further numbers aren't settled. At a charge of +1 the search for a trapped electron found one that is bound by 0.60 eV, but only 17% of it lies on its leading atom. The distortion that traps the electron costs 0.18 eV, so that its light would peak at 0.11 eV.", "Another form of this crystal is 3 meV per atom lower, so this one may be unstable to a distortion that this supercell can't hold.", "The remaining notes are on the crystal's structure and ground state.", "At its size, the gap in r²SCAN+rVV10 is typically 20 to 40% too narrow, by our tests, and can be under half the real one."]}, "run_times": {"this_property": ["Our DFT code, r²SCAN single point, 2 runs (4 atoms): 4 s (96 k-points) and 6 s (392 k-points) on 4 vCPUs (AMD EPYC).", "Our DFT code, r²SCAN single point with band energies, 3 runs (4 atoms): from 6 s (216 k-points, bands at 3 k-points) to 10 s (216 k-points, bands at 123 k-points) on 4 vCPUs (AMD EPYC), summing to 22 s.", "Our DFT code, HSE06 single point (4 atoms, 245 k-points): 21 s on 16 vCPUs (AMD EPYC).", "Our DFT code, r²SCAN DFPT Γ-point phonons, permittivity and Born charges with their ground state (4 atoms, 392 k-points, further k-points of its own for the field's response): 32 s on 16 vCPUs (AMD EPYC).", "pydefect, finite-size charge corrections, 13 runs: 2 to 3 s each on 4 vCPUs (AMD EPYC), summing to 28 s.", "Its runs, timed or not, include those on the perfect crystal, and any on an element, but not those behind its hull of competing phases."]}}